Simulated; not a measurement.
{"formula": "Ca3IrGa3", "space_group": "C2/m", "property": "Bader charges", "method": {"name": "r²SCAN, with Bader's analysis of the density", "program": "our DFT code", "known_error": "In our tests on over 100 crystals, our DFT code's and VASP's mean charges of an element differed by 0.01 e in the median, and by about 0.3 e at most, in perchlorates, where our DFT code's match a calculation with all the electrons."}, "notes": ["Sites are numbered by element in the order of the structure's list, and are given only where an element's atoms differ by 0.05 e or more.", "A Bader charge is not an oxidation state: in a salt it's usually smaller, and in an alloy it also counts how the atoms share the space.", "Our own script averages the atoms' charges, and gives any maximum of the density on a bond between two like atoms of a non-metal or metalloid to those atoms.", "Electrons between the atoms, as in an electride, count as an atom's unless the density has a maximum there.", "The values leave out spin–orbit coupling."], "values": {"mean_charges_e": {"Ca": 1.35, "Ir": -1.61, "Ga": -0.81}, "charges_of_unlike_sites_e": {"Ga1": -0.05, "Ga2": -1.4, "Ga3": -0.99}, "mean_basin_volumes_Å3": {"Ca": 15.4, "Ir": 29.4, "Ga": 29.2}}, "structure": {"cell": {"a": 10.775, "b": 4.441, "c": 14.603, "beta": 110.79}, "sites": [["Ca", "4i", 0.0248, 0, 0.3857], ["Ca", "4i", 0.1042, 0, 0.9235], ["Ca", "4i", 0.2529, 0, 0.2346], ["Ir", "4i", 0.26, 0, 0.5945], ["Ga", "4i", 0.3496, 0, 0.4568], ["Ga", "4i", 0.3962, 0, 0.9221], ["Ga", "4i", 0.4377, 0, 0.7583]], "relaxed_in": "r²SCAN", "starting_structure": "a calculated one from the Alexandria database"}, "ground_state": {"method": "r²SCAN", "program": "our DFT code", "energy_above_hull_meV_per_atom": 36, "magnetic_order": "none"}, "run_times": {"this_property": ["Our DFT code, r²SCAN single point with Bader charges (14 atoms, 288 k-points): 22 s on 16 vCPUs (AMD EPYC)."]}}